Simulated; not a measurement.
{"material": "amorphous Ca₇₀Zr₂₀Fe₁₀", "nominal_atomic_percent": {"Ca": 70.0, "Fe": 10.0, "Zr": 20.0}, "how_its_cells_were_made": "The learned potential PET-OMat-S 1.0 cooled 6 melts of about 100 atoms (starting temperature 1700 to 2100 K) at 19 to 23 K/ps, with its pressure corrected to DFT's, to 45% of their starting temperature, and then to 300 K in a few ps. VASP, in r²SCAN at one k-point, with collinear spin from a ferromagnetic start, then relaxed each glass's atoms and volume at 0 K. So fast a quench leaves more disorder than a real glass has, and the composition may really crystallise or unmix.", "caution": "Some of these results are doubtful; see the notes after them.", "cell": "Number 6 of 6. One cell's values scatter about the glass's.", "atoms_in_the_cell": {"Ca": 70, "Fe": 10, "Zr": 20}, "structure": {"method": "A learned potential's quench, relaxed in r²SCAN by VASP.", "cubic_cell_side_angstrom": 15.367, "positions_angstrom": {"Ca": [[9.41, 13.28, 10.62], [3.41, 3.16, 4.13], [14.6, 14.91, 11.33], [0.11, 5.6, 9.67], [5.61, 13.85, 10.71], [4.81, 8.65, 13.91], [11.07, 11.07, 7.88], [5.8, 2.14, 10.36], [3.66, 12.21, 7.85], [5.4, 9.63, 5.96], [6.27, 3.28, 1.51], [9.75, 2.4, 15.14], [9.4, 4.92, 2.8], [15.32, 7.78, 3.08], [0.28, 1.77, 7.21], [12.33, 3.18, 2.85], [10.14, 13.45, 4.95], [12.17, 1.6, 5.94], [2.47, 15.22, 9.39], [7.52, 12.44, 7.61], [1.39, 13.19, 1.81], [10.83, 8.17, 1.89], [13.11, 2.67, 9.71], [13.98, 13.45, 5.22], [12.22, 14.46, 8.61], [1.22, 6.05, 13.33], [13.86, 10.95, 1.85], [1.29, 9.5, 15.1], [2.32, 14.37, 5.29], [12.1, 14.86, 2.07], [10.37, 11.61, 0.98], [3.53, 9.81, 2.64], [9.88, 1.64, 11.38], [14.92, 9.04, 11.71], [7.5, 11.95, 13.32], [14.97, 11.62, 8.77], [13.2, 3.25, 13.14], [14.52, 7.85, 7.0], [2.85, 6.85, 5.51], [4.36, 6.38, 10.58], [5.15, 4.56, 13.46], [4.49, 12.32, 15.28], [8.59, 1.35, 3.91], [2.72, 2.55, 0.14], [4.48, 0.11, 2.12], [3.13, 6.19, 1.3], [6.04, 6.76, 3.48], [6.89, 3.9, 6.13], [8.84, 0.91, 7.82], [8.18, 6.27, 15.16], [15.12, 4.46, 1.01], [14.79, 12.37, 13.83], [12.36, 9.72, 4.92], [5.9, 10.01, 10.12], [2.6, 11.5, 11.65], [11.43, 14.02, 13.64], [14.82, 0.59, 15.02], [1.18, 10.64, 5.28], [15.24, 4.58, 4.79], [7.05, 9.88, 1.39], [8.76, 10.04, 4.66], [5.31, 0.4, 6.69], [2.74, 14.88, 13.34], [3.45, 3.95, 7.96], [5.89, 12.73, 4.04], [0.22, 1.16, 3.24], [1.77, 2.73, 11.64], [8.03, 14.27, 1.15], [2.46, 8.78, 8.68], [6.39, 0.81, 13.79]], "Fe": [[7.07, 7.46, 9.57], [12.99, 6.18, 2.21], [8.49, 6.05, 7.68], [12.41, 5.77, 9.61], [10.59, 4.91, 13.44], [10.99, 4.48, 11.13], [11.47, 8.76, 11.93], [9.83, 7.06, 12.75], [11.38, 7.48, 14.4], [10.45, 11.22, 12.86]], "Zr": [[8.71, 6.87, 5.46], [12.95, 4.83, 7.25], [11.82, 5.2, 0.18], [12.18, 6.13, 4.6], [9.83, 6.75, 10.14], [12.27, 11.3, 11.23], [7.32, 4.95, 9.54], [8.44, 4.5, 12.26], [10.24, 4.35, 5.91], [6.04, 6.84, 7.46], [12.65, 6.47, 12.3], [9.4, 9.83, 10.89], [7.4, 7.41, 11.99], [12.39, 9.9, 14.06], [9.27, 9.27, 13.92], [8.49, 8.77, 7.96], [12.3, 8.54, 9.62], [11.1, 7.17, 7.19], [10.21, 4.05, 8.63], [13.81, 7.43, 15.34]]}}, "density": {"method": "The volume that VASP's r²SCAN gave after the learned potential's quench.", "known_error": "Against 31 measured amorphous metals it was 3% high on average, and its root-mean-square error in a change was 9%.", "g_per_cm3": 2.37}, "notes_on_the_results": {"caution": ["Some or all of this alloy's cells have partly unmixed, into domains about as wide as a cell. So the values can depend on the cell's size, and needn't be a uniform glass's."]}}